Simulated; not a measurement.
{"formula": "Sm2Tl", "space_group": "Pmmn", "property": "orbital make-up of the electronic states", "method": {"name": "r²SCAN, with Löwdin's projections of the states", "program": "our DFT code", "known_error": "In our tests on 61 crystals, our DFT code and VASP agreed within 0.05 eV on a centre and 1 point on a share nine times in ten, but another choice of orbitals often changes a share by 10 to 60% of itself, and typically moves a centre by 0.1 eV, or by 0.3 for an early metal's d and 0.7 for a metal's p."}, "notes": ["Our DFT code projects the states on free atoms' orbitals, made orthogonal by Löwdin's method, and our own script averages over energy, so counts and shares are approximate.", "A shell's centre is the mean energy of the middle 80% of its filled states, over all its element's atoms, and its marks are the means around their 10% and 90% points. Its count includes its share of the bonds, so a formally empty shell has one too.", "Energies are from the Fermi level, and states are counted down to −17 eV. A shell may have gaps between its marks, so its centre is a mean and needn't be a level. Weight in a distant band can pull a mark far out, and the centre too.", "Densities of states are of both spins, and are converged to about 5%, except beside narrow peaks and in dips. Those at the Fermi level are averaged over about 0.1 eV, so beside a steep edge they take in its tail.", "The rest of the states lies in shells that aren't named, such as most elements' outer s, or in no orbital, as between the atoms. Most metals' empty p shells aren't projected on, so their neighbours' counts and shares take in part of that weight.", "The d shell of Sm is wide enough to take in part of the neighbours' states, so its weight in the filled states and at the Fermi level can be too high.", "These states are calculated without spin–orbit coupling, which would split Tl 6p.", "The remaining notes are on the crystal's structure and ground state.", "Sm is calculated as trivalent, with its 4f electrons held in the core, so their moment and levels are left out. Its PAW file is pslibrary's, regenerated with an added f projector that was set by agreement with VASP.", "The ground state's values with spin–orbit coupling are our DFT code's without it, plus the changes that VASP finds in r²SCAN, since our DFT code can't add it with our PAW files that hold 4f electrons in the core.", "r²SCAN can give a metal moments that are too large, or that the real one lacks, and can choose the wrong order."], "caution": "The crystal's structure or ground state is in some doubt; see the notes after the results.", "values": {"filled_shells": {"Sm 5d": {"electrons_per_atom": 2.1, "centre_eV": -1.29, "lower_mark_eV": -4.8, "upper_mark_eV": -0.3}, "Tl 6s": {"electrons_per_atom": 1.3, "centre_eV": -6.72, "lower_mark_eV": -7.2, "upper_mark_eV": -5.7}, "Tl 6p": {"electrons_per_atom": 2.4, "centre_eV": -1.46, "lower_mark_eV": -2.7, "upper_mark_eV": -0.5}}, "states_at_the_fermi_level_per_eV_per_atom": 0.46, "mean_states_per_eV_per_atom_in_ranges_from_the_fermi_level": {"−1.5 to 0 eV": 0.98, "−0.3 to 0 eV": 0.66, "0 to 0.3 eV": 0.54, "0 to 1.5 eV": 0.86}, "shares_at_the_fermi_level_percent": {"Sm 5d": 78, "Tl 6p": 17, "Tl 6s": 1, "the rest": 5}, "states_at_the_fermi_level_per_eV_per_atom_of_its_element": {"Sm 5d": 0.54, "Tl 6s": 0.008, "Tl 6p": 0.23}}, "structure": {"origin_choice": 2, "cell": {"a": 5.53, "b": 6.84, "c": 9.436}, "sites": [["Sm", "2a", 0.25, 0.25, 0.0755], ["Sm", "2b", 0.25, 0.75, 0.4047], ["Sm", "4e", 0.25, 0.5156, 0.7395], ["Tl", "2a", 0.25, 0.25, 0.416], ["Tl", "2b", 0.25, 0.75, 0.0762]], "relaxed_in": "r²SCAN", "starting_structure": "a measured one from the Crystallography Open Database"}, "ground_state": {"method": "r²SCAN", "program": "our DFT code", "energy_above_hull_meV_per_atom": 3, "magnetic_order_without_4f_moments": "ferromagnetic", "kind_of_order_is_decided_in_this_method": false}, "notes_on_the_results": {"notes": ["Within 1.5 eV of the Fermi level the density of states, per eV and atom and averaged over about 0.1 eV, is highest (1.44) at −0.95 eV. It stays above half of that from −1.48 to −0.18 eV. Within 1.5 eV of the Fermi level it is lowest (0.46) at the Fermi level.", "The remaining notes are on the crystal's structure and ground state.", "The crystal's relaxation began in space group P6_3/mmc with 6 atoms in the primitive cell, and didn't keep that symmetry.", "The magnetic order is undecided, since the lowest states are too close to rank with confidence."]}, "run_times": {"this_property": ["Our DFT code, r²SCAN single point with density of states (24 atoms, 105 k-points, 480-point k-mesh for the density of states, spin-polarised): 5.2 min on 16 vCPUs (AMD EPYC)."]}}